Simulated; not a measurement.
{"material": "amorphous SiO₂/largely crystalline HfO₂ with an oxide layer of 75% B and 25% Li", "family": "dipole layers between amorphous silica and largely crystalline hafnia", "design": {"dopant": "Li", "codopant": "B", "share": 75}, "added_cations_1e14_per_cm2": {"B": 5.44, "Li": 1.81}, "method": "Learned potentials made this structure. NEP89 quenched the two films, and PET-MAD relaxed them, and then, with every mass set to 25 u, melted the middle of the stack at 5000 K, held it at 3200 K for 4.5 ps, cooled it to 1400 K in 9 ps and then to 100 K, and relaxed it. r²SCAN at 500 eV (PAW, Γ point, dipole correction) then relaxed it for up to 12 steps, towards 0.12 eV/Å. Atoms tagged 0 stayed where the potentials put them, and those tagged 2 moved as one body. The undoped stacks' and crystalline oxides' values were calculated beforehand in the DFT code, with the same PAW files. A threshold shift is the vacuum step of a blank, which is the same stack with a layer of HfO₂, less this stack's.", "check_against_measurements": "This method missed its check: for six elements, differences between mean shifts were 0.32 V off, where 0.25 was allowed and predicting no change gives 0.44. That supports a large change's direction, and not its size. The other quantities are unchecked. No measured shift was compared for B. No measured shift was compared for Li.", "limits": "There is no silicon channel, gate metal or fixed charge, and the layer was put at the interface by hand. The potentials have no explicit long-range electrostatics. PET-MAD's energies favour large dipoles more than r²SCAN's do, so it probably exaggerates differences between layers. The slab's free faces can set its gap. The melt's height is fixed by an assumed volume for each oxide, which the added thickness mostly repeats.", "note": "This is one small glass. Its step scatters from glass to glass by 0.6 to 1.2 V, depending on the layer, so only the mean of many is a prediction. A state's shares are as the DFT code divides it among the atoms, and another division would give other shares.", "zero_of_the_shifts": "The blank only adds HfO₂ to HfO₂, which should shift nothing, yet its vacuum step lies 0.26 ± 0.05 V from that of the stack with no layer, for an unknown cause. So the zero of these shifts is unsure by about that much, and those from the blank were mostly more negative than the measured ones.", "threshold_shift_of_all_cells_V": {"mean": -0.619, "standard_error": 0.096, "cells": 128, "mean_from_the_stack_with_no_layer": -0.355}, "r2SCAN": {"vacuum_step_hafnia_less_silica_eV": -0.561, "slab_gap_eV": 4.031, "highest_filled_state_shares": {"O": 0.95, "Si": 0.0, "Hf": 0.04, "Li": 0.0, "B": 0.01}, "lowest_empty_state_shares": {"O": 0.57, "Si": 0.41, "Hf": 0.0, "Li": 0.01, "B": 0.0}, "threshold_shift_V": -1.297, "largest_force_left_eV_per_angstrom": 0.331, "dopants": {"B": {"effective_coordination_number": 3.29, "oxygen_bond_angstrom": 1.406, "share_of_its_oxygens_on_Si": 0.42, "share_of_its_oxygens_on_Hf": 0.63}, "Li": {"effective_coordination_number": 3.56, "oxygen_bond_angstrom": 1.969, "share_of_its_oxygens_on_Si": 0.75, "share_of_its_oxygens_on_Hf": 0.5}}, "Si_O_Si_bridges": 40, "oxygens_on_one_Si": 15, "O_O_bonds": 0}, "structure_from_the_learned_potentials": {"cell_angstrom": [10.5, 10.5, 29.0], "elements": "O O Si O Si O O O O O Si Si O O O O O O O Si O O Si O O O O O Si O O O O Si O Si O Si O O Si O O O Si O O O Si O Si Si Si Si Si O O O O O O O O O Si Si Si Si O Si O Si Hf O O O Hf Hf O O O O O O Hf Hf O O O O O O O O O O O O O O O Hf Hf O O Hf Hf O O Hf Hf O O O Hf O O Hf Hf Hf O Hf O O O O O Hf O O Hf Hf O Hf O O O O Hf Hf O O Hf Hf Li O O O B B O O B O B O B Li B O O O", "tags": "000100110111100000111011001101010000010101100100101111111100111110000000112212212121222121111221222222112111122221221122112121122211211112121112111111111111111111", "positions_angstrom": [[3.497, 2.172, 6.563], [4.709, 10.22, 8.89], [0.591, 2.062, 8.925], [7.243, 2.444, 9.579], [2.102, 1.363, 6.573], [1.678, 7.81, 5.465], [0.721, 2.004, 10.519], [7.522, 2.355, 16.155], [9.574, 1.588, 8.581], [8.832, 0.859, 10.892], [6.828, 3.941, 10.0], [8.53, 5.75, 11.678], [5.622, 3.962, 11.062], [1.025, 2.388, 5.908], [9.637, 4.157, 6.656], [4.038, 8.484, 6.117], [7.383, 0.137, 8.532], [5.687, 0.768, 6.723], [5.215, 8.009, 10.737], [4.472, 4.721, 11.937], [9.641, 6.58, 10.856], [10.448, 8.305, 9.198], [4.481, 1.024, 9.794], [8.125, 4.532, 10.716], [1.365, 6.654, 7.846], [8.922, 6.267, 8.277], [7.804, 8.132, 9.832], [2.42, 7.862, 10.1], [2.509, 8.99, 6.223], [0.622, 0.197, 15.206], [2.26, 10.498, 5.698], [3.409, 3.565, 12.328], [4.19, 7.248, 8.494], [8.236, 1.189, 9.4], [9.948, 6.637, 5.93], [6.011, 10.142, 7.864], [7.526, 5.428, 6.236], [3.932, 7.224, 10.098], [5.747, 3.474, 6.638], [9.712, 0.849, 17.466], [4.978, 2.168, 7.178], [6.921, 9.446, 12.004], [5.074, 5.454, 13.263], [4.911, 2.234, 8.821], [9.001, 5.64, 6.785], [7.279, 6.774, 11.954], [5.216, 6.1, 6.598], [1.629, 1.094, 8.122], [5.756, 5.481, 14.744], [0.963, 3.523, 8.285], [6.791, 8.093, 11.122], [9.193, 7.326, 9.481], [1.427, 0.513, 13.796], [5.185, 6.851, 17.346], [6.959, 9.941, 13.551], [3.845, 5.821, 10.9], [5.955, 8.308, 17.488], [7.205, 6.277, 14.759], [6.573, 4.87, 8.691], [2.074, 9.091, 7.776], [4.101, 0.979, 11.253], [0.362, 0.463, 12.58], [9.782, 2.872, 12.509], [5.856, 2.486, 18.567], [10.121, 1.548, 11.658], [6.244, 4.941, 7.084], [4.938, 7.596, 7.126], [1.471, 7.997, 8.771], [6.199, 8.6, 7.398], [1.042, 6.544, 6.247], [1.518, 5.007, 5.963], [0.704, 3.779, 6.683], [10.09, 7.513, 18.389], [1.627, 7.537, 18.812], [6.377, 6.476, 21.72], [9.877, 3.953, 21.53], [6.472, 4.316, 19.349], [8.126, 5.36, 22.012], [8.122, 9.24, 23.466], [7.616, 0.226, 19.592], [6.377, 3.951, 21.528], [4.923, 0.892, 17.171], [2.876, 6.475, 21.721], [8.002, 3.189, 14.017], [4.626, 5.361, 22.012], [1.125, 0.113, 21.998], [8.13, 6.801, 23.532], [8.324, 3.086, 18.868], [9.876, 1.232, 21.712], [6.585, 8.565, 14.482], [7.485, 10.17, 16.779], [2.501, 5.242, 17.877], [4.553, 4.789, 19.914], [4.624, 9.24, 23.469], [4.626, 6.8, 23.535], [8.142, 5.28, 19.987], [6.373, 9.204, 21.516], [4.624, 3.987, 23.481], [9.876, 6.478, 21.71], [4.624, 1.545, 23.526], [9.876, 9.207, 21.514], [6.377, 7.95, 23.102], [1.525, 4.605, 16.004], [4.672, 9.822, 19.714], [2.876, 9.201, 21.515], [9.25, 9.957, 15.803], [9.887, 4.259, 19.41], [1.438, 2.761, 16.732], [3.462, 2.211, 18.578], [1.125, 5.361, 22.01], [9.876, 7.948, 23.097], [1.127, 3.987, 23.482], [1.126, 1.544, 23.528], [0.88, 2.774, 19.326], [2.876, 7.95, 23.103], [2.875, 1.228, 21.71], [2.36, 1.849, 13.622], [5.519, 9.914, 16.029], [9.876, 2.694, 23.11], [6.376, 2.693, 23.108], [2.315, 10.092, 17.474], [1.133, 1.294, 17.971], [8.125, 3.986, 23.484], [9.981, 5.644, 17.947], [2.874, 3.951, 21.527], [10.464, 8.674, 16.83], [5.681, 0.28, 14.107], [4.624, 0.112, 21.996], [1.121, 6.8, 23.532], [6.376, 1.228, 21.714], [7.769, 1.456, 17.903], [2.698, 3.967, 19.439], [8.126, 1.545, 23.53], [2.789, 9.209, 19.328], [1.38, 0.013, 19.796], [6.139, 5.751, 18.032], [8.359, 8.043, 19.155], [1.124, 9.239, 23.468], [2.035, 8.952, 15.833], [8.126, 0.114, 21.997], [3.958, 8.842, 15.784], [8.8, 7.967, 15.062], [6.684, 9.058, 19.374], [2.876, 2.694, 23.106], [9.249, 5.994, 14.817], [4.866, 6.273, 15.843], [2.427, 9.75, 13.882], [2.701, 4.069, 14.504], [8.996, 3.693, 13.273], [7.227, 3.18, 15.153], [1.139, 5.183, 20.017], [1.976, 6.947, 16.417], [4.697, 1.864, 18.109], [6.101, 3.981, 15.224], [2.468, 6.693, 17.779], [3.786, 7.253, 18.121], [2.789, 3.186, 13.511], [4.013, 0.429, 13.056], [7.548, 7.604, 14.774], [9.061, 5.083, 13.029], [8.372, 10.493, 14.038], [10.373, 4.728, 15.225]]}, "structure_after_r2SCAN": {"cell_angstrom": [10.5, 10.5, 29.0], "elements": "O O Si O Si O O O O O Si Si O O O O O O O Si O O Si O O O O O Si O O O O Si O Si O Si O O Si O O O Si O O O Si O Si Si Si Si Si O O O O O O O O O Si Si Si Si O Si O Si Hf O O O Hf Hf O O O O O O Hf Hf O O O O O O O O O O O O O O O Hf Hf O O Hf Hf O O Hf Hf O O O Hf O O Hf Hf Hf O Hf O O O O O Hf O O Hf Hf O Hf O O O O Hf Hf O O Hf Hf Li O O O B B O O B O B O B Li B O O O", "tags": "000100110111100000111011001101010000010101100100101111111100111110000000112212212121222121111221222222112111122221221122112121122211211112121112111111111111111111", "positions_angstrom": [[3.497, 2.172, 6.563], [4.709, 10.22, 8.89], [0.591, 2.062, 8.925], [7.247, 2.453, 9.498], [2.102, 1.363, 6.573], [1.678, 7.81, 5.465], [0.703, 2.043, 10.52], [7.424, 2.097, 15.928], [9.574, 1.588, 8.581], [8.803, 0.938, 10.911], [6.824, 3.919, 9.993], [8.58, 5.694, 11.708], [5.552, 3.864, 10.972], [1.025, 2.388, 5.908], [9.637, 4.157, 6.656], [4.038, 8.484, 6.117], [7.383, 0.137, 8.532], [5.687, 0.768, 6.723], [5.202, 7.858, 10.748], [4.382, 4.6, 11.824], [9.653, 6.523, 10.822], [10.448, 8.305, 9.198], [4.493, 1.024, 9.796], [8.09, 4.477, 10.78], [1.365, 6.654, 7.846], [8.922, 6.267, 8.277], [7.788, 8.071, 9.792], [2.413, 7.84, 10.098], [2.509, 8.99, 6.223], [0.591, 0.005, 15.105], [2.26, 10.498, 5.698], [3.306, 3.473, 12.261], [4.19, 7.248, 8.494], [8.236, 1.189, 9.4], [9.948, 6.637, 5.93], [6.011, 10.142, 7.864], [7.526, 5.428, 6.236], [3.9, 7.15, 10.081], [5.747, 3.474, 6.638], [9.607, 0.621, 17.29], [4.978, 2.168, 7.178], [6.881, 9.392, 11.877], [4.999, 5.327, 13.134], [4.911, 2.234, 8.821], [9.001, 5.64, 6.785], [7.319, 6.732, 11.953], [5.216, 6.1, 6.598], [1.629, 1.094, 8.122], [5.642, 5.222, 14.614], [0.963, 3.523, 8.285], [6.783, 7.99, 11.077], [9.204, 7.306, 9.483], [1.379, 0.396, 13.693], [5.069, 6.578, 17.146], [6.938, 9.766, 13.44], [3.752, 5.708, 10.799], [5.865, 8.014, 17.251], [7.072, 6.045, 14.724], [6.573, 4.87, 8.691], [2.074, 9.091, 7.776], [4.152, 0.953, 11.263], [0.328, 0.382, 12.48], [9.906, 2.841, 12.656], [5.746, 2.224, 18.388], [10.112, 1.603, 11.689], [6.244, 4.941, 7.084], [4.938, 7.596, 7.126], [1.471, 7.997, 8.771], [6.199, 8.6, 7.398], [1.042, 6.544, 6.247], [1.518, 5.007, 5.963], [0.704, 3.779, 6.683], [10.032, 7.146, 18.067], [1.513, 7.222, 18.586], [6.307, 6.172, 21.455], [9.807, 3.649, 21.266], [6.408, 4.049, 19.122], [8.057, 5.057, 21.748], [8.052, 8.936, 23.201], [7.561, -0.068, 19.379], [6.307, 3.648, 21.264], [4.88, 0.614, 16.992], [2.806, 6.171, 21.457], [7.962, 3.337, 13.951], [4.556, 5.058, 21.747], [1.055, -0.191, 21.733], [8.06, 6.497, 23.268], [8.218, 2.809, 18.638], [9.806, 0.928, 21.447], [6.545, 8.343, 14.299], [7.398, 9.884, 16.642], [2.426, 4.962, 17.606], [4.468, 4.509, 19.654], [4.554, 8.937, 23.205], [4.556, 6.496, 23.27], [8.118, 5.014, 19.698], [6.304, 8.9, 21.252], [4.554, 3.683, 23.216], [9.806, 6.174, 21.446], [4.554, 1.241, 23.262], [9.807, 8.903, 21.25], [6.307, 7.646, 22.838], [1.216, 4.341, 15.87], [4.614, 9.495, 19.442], [2.806, 8.898, 21.251], [9.194, 9.733, 15.706], [9.821, 3.924, 19.152], [1.305, 2.553, 16.577], [3.354, 1.922, 18.332], [1.055, 5.057, 21.746], [9.807, 7.645, 22.832], [1.057, 3.683, 23.218], [1.056, 1.24, 23.264], [0.803, 2.454, 19.123], [2.806, 7.646, 22.838], [2.805, 0.924, 21.446], [2.318, 1.737, 13.589], [5.439, 9.631, 15.85], [9.806, 2.39, 22.845], [6.306, 2.39, 22.844], [2.284, 9.814, 17.255], [1.045, 0.975, 17.771], [8.055, 3.683, 23.22], [10.013, 5.243, 17.502], [2.804, 3.647, 21.262], [10.459, 8.466, 16.672], [5.663, 0.087, 14.012], [4.554, -0.192, 21.732], [1.051, 6.496, 23.268], [6.306, 0.924, 21.449], [7.602, 1.205, 17.679], [2.627, 3.692, 19.179], [8.056, 1.241, 23.266], [2.73, 8.891, 19.09], [1.313, -0.283, 19.538], [6.046, 5.501, 17.834], [8.327, 7.73, 18.838], [1.055, 8.936, 23.204], [1.972, 8.721, 15.598], [8.056, -0.189, 21.732], [3.883, 8.56, 15.548], [8.682, 7.686, 15.107], [6.655, 8.764, 19.113], [2.806, 2.39, 22.842], [9.044, 5.694, 14.895], [4.702, 5.991, 15.68], [2.388, 9.635, 13.717], [2.455, 3.998, 14.394], [9.314, 3.758, 13.623], [7.157, 3.019, 14.976], [1.039, 4.896, 19.731], [1.817, 6.682, 16.186], [4.603, 1.591, 17.906], [5.926, 3.704, 15.073], [2.355, 6.412, 17.532], [3.66, 7.005, 17.89], [2.664, 3.086, 13.424], [3.991, 0.267, 12.984], [7.449, 7.363, 14.7], [9.214, 5.163, 13.044], [8.371, 10.24, 13.94], [10.09, 4.085, 14.817]]}, "run_times": ["melt and quench of 2 cells with the learned potential PET-MAD, 64 runs (162 atoms): 2,270 to 5,914 s each on 4 vCPUs (AMD EPYC, Intel Xeon).", "r²SCAN relaxation, 128 runs (162 atoms): 100 to 643 s each on 16 vCPUs (AMD EPYC, Intel Xeon).", "HSE06 single point, 4 runs (162 atoms): 391 to 588 s each on 16 vCPUs (AMD EPYC)."]}